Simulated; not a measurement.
{"formula": "ThPtGa", "space_group": "P-62m", "property": "optical response and colour of a metal", "method": {"name": "r²SCAN", "program": "dft", "known_error": "In our tests on 21 metals, its reflectance near 633 nm missed the measured one by 4 percentage points in the median, but by 19 to 28 in copper, TiN and AuAl₂, and in an earlier test by 38 in VN."}, "notes": ["The spectrum is that of independent particles, without local fields or spin–orbit coupling. The free electrons' damping isn't calculated, but taken as 0.1 eV. The transitions between bands are smeared by 0.1 eV, and their lifetimes, which would smooth peaks and dips, are left out.", "A reflectance is a flat surface's at normal incidence, and the colour is that of its mirror reflection in daylight. They and ε are means over polarisations. The film is free-standing and has that mean ε, and the sunlight is AM1.5G. The sphere is far smaller than the wavelength, and a value for a range is a mean over photon energy.", "The lowest plasmon is taken as the first energy at which ε₁ rises through zero with an ε₂ under 2, or under 5 if that zero is sharp. The strongest peak of energy loss can lie far higher. Over 8 eV ε₁ often grazes zero, so the plasmon can be many eV wide, and another zero could have counted. Its energy hasn't been tested against measurement."], "caution": "The crystal's structure or ground state is in some doubt; see the notes after the results.", "values": {"unscreened_plasma_energy_of_free_electrons_eV": 2.85, "least_unscreened_plasma_energy_over_polarisations_eV": 2.4, "polarisation_of_plasmon_and_onset": "along c", "lowest_plasmon_eV": 14.87, "interband_onset_eV": null, "reflectance_percent": {"450 nm": 51, "550 nm": 55, "633 nm": 58, "650 nm": 59}, "permittivity_at_633_nm": {"ε1": 0.17, "ε2": 26}, "interband_ε2": {"0.5 eV": 21, "0.75 eV": 32, "1 eV": 29, "1.25 eV": 33, "1.5 eV": 35, "2 eV": 25, "3 eV": 14, "5 eV": 13}, "colour_CIELAB": {"L*": 79, "a*": 1, "b*": 4, "C*": 4}, "sunlight_absorbed_by_an_opaque_piece_percent": 44, "daylight_through_a_10_nm_film_percent": 20, "width_of_hyperbolic_range_eV": 0.0, "absorption_of_a_small_sphere_in_water_um2_per_um3": {"400 to 700 nm": 14, "700 to 1350 nm": 3.5}, "mean_interband_ε2_from_800_to_2500_nm": 31}, "structure": {"cell": {"a": 7.347, "c": 4.092}, "sites": [["Th", "3f", 0.4146, 0, 0], ["Pt", "1a", 0, 0, 0], ["Pt", "2d", "1/3", "2/3", 0.5], ["Ga", "3g", 0.7609, 0, 0.5]], "relaxed_in": "r²SCAN", "starting_structure": "a calculated one from the Materials Project"}, "ground_state": {"method": "r²SCAN", "program": "dft", "energy_above_hull_meV_per_atom": 0, "magnetic_order": "none"}, "notes_on_the_results": {"notes": ["The free electrons' plasma energy is 2.85 eV (2.4 across c and 3.6 along c). The plasmon is given for light polarised along c, where the crystal conducts best. That polarisation's ε₁ first rises through zero at 0.57 eV, but with an ε₂ of 34 that is too damped to count as a plasmon. The lowest zero that is sharp, or has little loss, is the plasmon at 14.87 eV.", "Up to 8 eV, the mean ε₂ of the transitions between bands has local peaks of 38 at 1.4 eV and 15 at 4.8 eV. For light polarised along c, the ε₂ of the transitions between bands is already over 1 at 0.3 eV, the lowest energy that is looked at, so no onset is given. A clear window, in which it stays under 1 just above the plasmon, is looked for only where the plasmon lies under 5 eV.", "At 633 nm, depending on the polarisation, it reflects 59% across c and 56% along c, a contrast of 3 points.", "The absorption of a small sphere of it in water has no strong, clear peak between 0.5 and 5 eV, but rises to 39 μm² per μm³ by 5 eV. The sphere's plasmon needs ε₁ near −3.5 and a small ε₂.", "From 2.25 eV to 3.27 eV, ε₁ is negative for one polarisation and positive for another, and that is the widest of several such stretches. But to count as hyperbolic it has to be larger in size than ε₂ in both, and no such range is 0.05 eV wide. Within that stretch it comes nearest at 2.96 eV, where ε is −4.0 + 15i across c and 3.5 + 13i along c.", "The remaining notes are on the crystal's structure and ground state.", "Learned potentials relaxed some other structures of this formula and put them higher, and DFT didn't calculate them, so one may still be lower."]}, "run_times": {"this_property": ["r²SCAN single point with independent-particle optics (9 atoms, 396 k-points, 106 empty bands): 76 min on 4 vCPUs (AMD EPYC)."]}}